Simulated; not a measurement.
{"formula": "C18H14N2O", "space_group": "C2/c", "property": "electric field gradients and quadrupole couplings", "method": {"name": "r²SCAN+rVV10", "program": "dft", "known_error": "In our tests on 74 crystals, 83 quadrupole couplings of various elements lay typically 10% from the measured ones, and within 25% four times in five, though small ones can be far off."}, "notes": ["The gradients are for atoms at rest. Vzz is the tensor's principal value of largest size. A coupling is the size of eQVzz/h, for the isotope's tabulated quadrupole moment Q (Stone, IAEA, INDC(NDS)-0833, 2021). A site's number counts its element's sites in the structure's order.", "Our tests had no ²H, and no ¹⁴N in a molecule. Where water or a CH₃, NH₃ or NH₄ group turns, a measured coupling is an average, and can be far smaller.", "The remaining notes are on the crystal's structure and ground state.", "In a crystal of molecules, the gap in r²SCAN+rVV10 was typically 35 to 45% narrower than by G₀W₀ in our tests."], "caution": "Some of these results are doubtful; see the notes after them.", "structure": {"cell": {"a": 31.42, "b": 5.924, "c": 7.105, "beta": 95.27}, "sites": [["C", "8f", 0.0198, 0.1071, 0.3047], ["C", "8f", 0.0308, 0.3306, 0.3338], ["C", "8f", 0.0693, 0.4193, 0.4261], ["C", "8f", 0.1205, 0.316, 0.015], ["C", "8f", 0.1269, 0.1134, 0.1154], ["C", "8f", 0.1561, 0.4515, 0.9877], ["C", "8f", 0.1677, 0.0484, 0.1869], ["C", "8f", 0.1967, 0.3853, 0.0593], ["C", "8f", 0.2028, 0.1838, 0.159], ["H", "8f", 0.0383, 0.0387, 0.8551], ["H", "8f", 0.0909, 0.2884, 0.4875], ["H", "8f", 0.0994, 0.0113, 0.14], ["H", "8f", 0.152, 0.3953, 0.4049], ["H", "8f", 0.1721, 0.1085, 0.7646], ["H", "8f", 0.2238, 0.4907, 0.0338], ["H", "8f", 0.2347, 0.1322, 0.2133], ["O", "4e", 0, 0.4687, 0.25], ["N", "8f", 0.0793, 0.3701, 0.937]], "relaxed_in": "r²SCAN+rVV10", "starting_structure": "a measured one from the Crystallography Open Database"}, "values": {"sites": {"C1": {"Vzz_1e21_V_per_m2": 2.83, "asymmetry": 0.25}, "C2": {"Vzz_1e21_V_per_m2": -3.34, "asymmetry": 0.77}, "C3": {"Vzz_1e21_V_per_m2": 3.15, "asymmetry": 0.16}, "C4": {"Vzz_1e21_V_per_m2": -2.59, "asymmetry": 0.83}, "C5": {"Vzz_1e21_V_per_m2": 2.62, "asymmetry": 0.24}, "C6": {"Vzz_1e21_V_per_m2": 2.69, "asymmetry": 0.16}, "C7": {"Vzz_1e21_V_per_m2": 3.21, "asymmetry": 0.01}, "C8": {"Vzz_1e21_V_per_m2": 2.99, "asymmetry": 0.17}, "C9": {"Vzz_1e21_V_per_m2": 2.7, "asymmetry": 0.18}, "H1": {"Vzz_1e21_V_per_m2": 2.71, "asymmetry": 0.05, "isotope": "2H", "quadrupole_coupling_size_MHz": 0.187, "highest_NQR_line_MHz": 0.143}, "H2": {"Vzz_1e21_V_per_m2": 2.65, "asymmetry": 0.08, "isotope": "2H", "quadrupole_coupling_size_MHz": 0.183, "highest_NQR_line_MHz": 0.141}, "H3": {"Vzz_1e21_V_per_m2": 2.88, "asymmetry": 0.05, "isotope": "2H", "quadrupole_coupling_size_MHz": 0.199, "highest_NQR_line_MHz": 0.152}, "H4": {"Vzz_1e21_V_per_m2": 2.84, "asymmetry": 0.07, "isotope": "2H", "quadrupole_coupling_size_MHz": 0.197, "highest_NQR_line_MHz": 0.151}, "H5": {"Vzz_1e21_V_per_m2": 2.85, "asymmetry": 0.06, "isotope": "2H", "quadrupole_coupling_size_MHz": 0.197, "highest_NQR_line_MHz": 0.151}, "H6": {"Vzz_1e21_V_per_m2": 2.89, "asymmetry": 0.05, "isotope": "2H", "quadrupole_coupling_size_MHz": 0.2, "highest_NQR_line_MHz": 0.152}, "H7": {"Vzz_1e21_V_per_m2": 2.91, "asymmetry": 0.06, "isotope": "2H", "quadrupole_coupling_size_MHz": 0.201, "highest_NQR_line_MHz": 0.154}, "O": {"Vzz_1e21_V_per_m2": 14.0, "asymmetry": 0.17, "isotope": "17O", "quadrupole_coupling_size_MHz": 8.66, "highest_NQR_line_MHz": 2.58}, "N": {"Vzz_1e21_V_per_m2": -8.58, "asymmetry": 0.11, "Vzz_axis": "at 53° to its shortest bond (to C)", "isotope": "14N", "quadrupole_coupling_size_MHz": 4.24, "highest_NQR_line_MHz": 3.3}}}, "ground_state": {"method": "r²SCAN+rVV10", "program": "dft", "energy_above_hull_meV_per_atom": 234, "magnetic_order": "none"}, "notes_on_the_results": {"notes": ["Among the atoms of N, Vzz lies along 2 different directions.", "By Löwdin's projections, N's p orbital along the axis of Vzz holds 1.58 electrons, and the two across it 1.16 each on average. These counts move charge from anions to cations, so they compare only between sites with like neighbours, and to about 0.03 electron. In our tests such counts followed large changes of a gradient, but not always those of about 10%.", "Where the asymmetry is near 1, Vzz's sign and axis say little.", "The remaining notes are on the crystal's structure and ground state.", "Its volume ends 7% smaller than in the measured structure from which it began. The calculation leaves out thermal and zero-point expansion."]}, "run_times": {"this_property": ["r²SCAN+rVV10 single point with electric field gradients (70 atoms, 60 k-points): 21 s on 16 vCPUs (AMD EPYC).", "r²SCAN+rVV10 single point (70 atoms, 60 k-points): 27 s on 16 vCPUs (AMD EPYC).", "Together these used 13 vCPU-minutes."]}}